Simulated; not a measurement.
{"formula": "CdZn4Se4S", "space_group": "Imm2", "property": "elastic stiffness", "method": {"name": "r²SCAN, from the stresses under strains of about 1% with the atoms relaxed, at 0 K", "program": "dft", "known_error": "In our tests of r²SCAN on semiconductors and insulators without moments, the bulk modulus was typically 6% from the measured one (167 crystals), and the shear modulus 4%, mostly too high (57)."}, "notes": ["The constants are the independent ones, in Voigt's notation, with x along a and y in the plane of a and b.", "The first three moduli are a polycrystal's, as Hill's means of Reuss's and Voigt's bounds, and they give the sound speeds and the Debye temperature. The hydrostatic bulk modulus is a single crystal's, in the limit of zero pressure. The minimum conductivity is Cahill's estimate of what vibrations alone would carry in the same solid fully disordered, at high temperature, and isn't the crystal's.", "An elastically stable crystal can still have unstable vibrations.", "The remaining notes are on the crystal's structure and ground state.", "The gap in r²SCAN is typically 20 to 30% too narrow, by our tests."], "values": {"bulk_modulus_GPa": 64.3, "shear_modulus_GPa": 27.0, "young_modulus_GPa": 71.0, "poisson_ratio": 0.32, "elastically_stable": true, "elastic_constants_GPa": {"C11": 106, "C12": 31.7, "C13": 52.9, "C22": 108, "C23": 53.7, "C33": 87.1, "C44": 37.8, "C55": 37.0, "C66": 16.3}, "density_g_per_cm3": 5.17, "hydrostatic_bulk_modulus_GPa": 64.3, "bulk_modulus_bounds_GPa": [64.3, 64.3], "shear_modulus_bounds_GPa": [24.8, 29.1], "universal_anisotropy_index": 0.86, "bulk_over_shear_modulus": 2.38, "young_moduli_along_x_y_z_GPa": [74.2, 75.2, 46.2], "linear_compressibilities_along_x_y_z_per_TPa": [5.36, 5.16, 5.04], "longitudinal_sound_speed_km_per_s": 4.4, "transverse_sound_speed_km_per_s": 2.28, "mean_sound_speed_km_per_s": 2.56, "debye_temperature_K": 267, "minimum_lattice_thermal_conductivity_W_per_m_K": 0.61}, "structure": {"cell": {"a": 4.03, "b": 20.11, "c": 5.722}, "sites": [["Cd", "2a", 0, 0, 0], ["Zn", "4d", 0, 0.203, 0.0213], ["Zn", "4d", 0, 0.4007, 0.0198], ["Se", "4d", 0, 0.105, 0.2758], ["Se", "4d", 0, 0.3016, 0.2743], ["S", "2b", 0, 0.5, 0.2309]], "relaxed_in": "r²SCAN", "starting_structure": "a calculated one from the Materials Project"}, "ground_state": {"method": "r²SCAN", "program": "dft", "energy_above_hull_meV_per_atom": 13, "magnetic_order": "none"}, "run_times": {"this_property": ["r²SCAN relaxation in a fixed cell for the elastic constants, 7 runs (10 atoms, 80 k-points): from 18 s (3 steps) to 43 s (4 steps) on 4 vCPUs (AMD EPYC), summing to 4.0 min."]}}